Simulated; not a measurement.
{"formula": "Cs3TaS4", "space_group": "Pnma", "property": "relaxed structure and formation energy", "method": {"name": "r²SCAN+rVV10", "program": "dft", "known_error": "On compounds with a large volume per atom in our tests, it missed measured formation enthalpies by 0.06 eV per atom and volumes by 1.7% on average. Its competing phases and elements may have used one too. Put on one zero, their energies agreed within 0.13 meV per atom in nine of ten, but about one magnetic run in fifty ended in another state."}, "notes": ["A learned potential took the relaxation's first steps, and DFT finished it. No distortion of lower symmetry was looked for, except any that an order of spins or orbitals brings, so the crystal may be unstable against one.", "The values with spin–orbit coupling rest on a further run, with no atom moved. All the others leave it out.", "The hull is built from a list of measured and predicted phases of these elements, in the same method. Most of those were relaxed by a learned potential and then loosely by DFT, which in a few left the potential's cell as it was.", "In our tests the cohesive energies of 22 transition metals missed by 0.4 eV per atom on average, and a compound carries its elements' errors in proportion.", "A label such as Cs1 counts that element's sites, in the structure's order.", "The formation energy is relative to bcc Cs, bcc Ta and orthorhombic S₈.", "Our list of phases has no other structure of this formula, so none was compared.", "The gap in r²SCAN+rVV10 is typically 20 to 30% too narrow, by our tests."], "values": {"formation_energy_eV_per_atom": -1.55, "energy_above_hull_meV_per_atom": 0, "cohesive_energy_eV_per_atom": 4.42, "band_gap_eV": 3.28, "gap_is_direct": true, "least_direct_gap_eV": 3.28, "density_g_per_cm3": 4.16, "volume_Å3_per_atom": 35.34, "magnetic_order": "none", "formation_energy_with_spin_orbit_eV_per_atom": -1.549, "band_gap_with_spin_orbit_eV": 3.25, "least_direct_gap_with_spin_orbit_eV": 3.25, "dimensions_of_bonding": 3, "is_polar": false, "nearest_neighbours_Å": {"Ta–S": 2.27, "Cs–S": 3.44}, "neighbours": {"Cs1": "7 S at 3.44 to 4.09 Å and 2 Cs at 4.03 Å [2 more S at 4.47 Å]", "Cs2": "7 S at 3.47 to 3.72 Å", "Ta": "4 S (3 at 2.27 and 1 at 2.28 Å) [TaS₄ tetrahedron]", "S1": "1 Ta at 2.28 Å and 6 Cs at 3.57 to 3.72 Å", "S2": "1 Ta at 2.27 Å and 5 Cs (1 at 3.44, 2 at 3.47 and 2 at 3.51 Å)", "S3": "1 Ta at 2.27 Å and 5 Cs at 3.53 to 4.09 Å"}, "lowest_mixture_of_other_formulas": [{"formula": "CsTaS3", "space_group": "Pnma", "share_of_atoms": 0.625, "formation_energy_eV_per_atom": -1.374, "structure_is_from": "Alexandria"}, {"formula": "Cs2S", "space_group": "Pnma", "share_of_atoms": 0.375, "formation_energy_eV_per_atom": -1.279, "structure_is_from": "the Materials Project"}], "energy_above_that_mixture_meV_per_atom": -212}, "measured": ["Measured at 153 K: a = 9.921 Å, b = 11.507 Å and c = 9.941 Å (Deng and Ibers, Acta Crystallographica E, 2004; COD 2204816). The relaxed volume is 0.3% smaller. In the measured cell, the relaxed fractional coordinates put every atom within 0.02 Å of its measured place.", "Measured: volume 35.46 Å³/atom (153 K, diffraction)."], "structure": {"cell": {"a": 9.91, "b": 11.494, "c": 9.93}, "sites": [["Cs", "4c", 0.1492, 0.25, 0.0872], ["Cs", "8d", 0.0461, 0.5393, 0.2915], ["Ta", "4c", 0.2222, 0.25, 0.5179], ["S", "4c", 0.0095, 0.25, 0.43], ["S", "4c", 0.2076, 0.25, 0.7461], ["S", "8d", 0.1678, 0.5861, 0.9522]], "relaxed_in": "r²SCAN+rVV10", "before_relaxation": {"source": "a measured one from the Crystallography Open Database", "space_group": "Pnma", "cell": {"a": 9.921, "b": 11.507, "c": 9.941}, "sites": [["Cs", "4c", 0.1499, 0.25, 0.0857], ["Cs", "8d", 0.0469, 0.5402, 0.2912], ["Ta", "4c", 0.2222, 0.25, 0.5165], ["S", "4c", 0.0101, 0.25, 0.4288], ["S", "4c", 0.2072, 0.25, 0.7446], ["S", "8d", 0.168, 0.5864, 0.9516]]}}, "notes_on_the_results": {"notes": ["The relaxed crystal is itself among the listed phases, one from the Materials Project, and the Materials Project or the COD lists a sample in its space group.", "No moments survive from a start with parallel spins.", "The band gap is direct, at Γ. The valence bands are as high at a point near k = (0, 0, 0.33), to within 0.01 eV. Here k is in the reciprocal axes of the conventional cell."]}, "run_times": {"relaxation_and_ground_state": ["The learned potential PET-MAD, first guess at the structure, which DFT may not use (32 atoms): 11 s on 4 vCPUs (AMD EPYC).", "r²SCAN+rVV10 single point (32 atoms, 8 k-points, spin-polarised): 15 s on 16 vCPUs (AMD EPYC).", "r²SCAN+rVV10 single point (32 atoms, 8 k-points): 34 s on 4 vCPUs (AMD EPYC).", "r²SCAN+rVV10 relaxation, 2 runs (32 atoms): 23 s (36 k-points, 2 steps) and 29 s (8 k-points, 6 steps) on 16 vCPUs (AMD EPYC).", "r²SCAN+rVV10 single point with band energies, 2 runs (32 atoms, 8 k-points): 18 s (bands at 11 k-points) and 36 s (bands at 47 k-points) on 16 vCPUs (AMD EPYC).", "r²SCAN+rVV10+SOC single point with band energies (32 atoms, 8 k-points, bands at 13 k-points): 55 s on 16 vCPUs (AMD EPYC).", "Together these used 50 vCPU-minutes."]}}